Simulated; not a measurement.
{"formula": "MgTe2O5", "space_group": "Pbcn", "property": "the electronic and static permittivities, Born charges and optical vibrations at Γ", "method": {"name": "the dielectric response, starting from the crystal as relaxed in r²SCAN+rVV10", "program": "our DFT code", "run_in": "r²SCAN+rVV10", "as_run": ["Our DFT code calculated the response to a field by perturbation theory in r²SCAN, and the vibrations at Γ from displacements in r²SCAN+rVV10, for the relaxed crystal."], "by_quantity": ["birefringence: r²SCAN, of the electrons alone, at long wavelengths; in size", "electronic permittivity: r²SCAN", "refractive index: r²SCAN, of the electrons alone, at long wavelengths"], "in_general": "Perturbation theory gives the electronic permittivity and, except in most magnets, the Born charges. Where it can't take the ground state's functional, another stands in. Harmonic vibrations give the ions' part. Against measurements, r²SCAN's electronic permittivity was typically 5% off (HSE06's 2%), at worst 31% high or 66% low, and the top frequency 3%. Across 120 crystals, r²SCAN's static permittivity was typically 4% off below 20, and 21% above. Our DFT code gives the electrons' response and force constants. A repeat uses VASP. Our own scripts take slopes where runs give only forces or Berry phases, impose symmetry and sum rules, find the modes, and apply Gonze and Lee's formulas."}, "notes": ["Our DFT code calculated the response to a field by perturbation theory in r²SCAN, and the vibrations at Γ from displacements in r²SCAN+rVV10, for the relaxed crystal."], "structure": {"cell": {"a": 7.247, "b": 10.627, "c": 5.955}, "sites": [["Mg", "4c", 0, 0.0566, 0.25], ["Te", "8d", 0.1334, 0.3451, 0.0066], ["O", "4c", 0, 0.4384, 0.25], ["O", "8d", 0.1486, 0.0662, 0.5502], ["O", "8d", 0.1903, 0.2043, 0.1826]], "relaxed_in": "r²SCAN+rVV10", "starting_structure": "a measured one from the Crystallography Open Database"}, "values": {"electronic_permittivity": "4.22 (in r²SCAN)", "static_permittivity": 14.8, "refractive_index": "2.055 (in r²SCAN)", "birefringence": "0.146 (in r²SCAN)", "lowest_optical_vibration_at_Γ_in_cm⁻¹": 40, "highest_vibration_at_Γ_without_the_longitudinal_shift_in_cm⁻¹": 824, "highest_vibration_at_Γ_with_the_longitudinal_shift_in_cm⁻¹": 824}, "notes_on_the_results": {"notes": ["Electronic permittivity ε∞, with the ions held: 4.01 along a, 4.04 along b and 4.62 along c, with a mean of 4.22. Well below the gap and above the vibrations, the mean gives a refractive index of 2.055, and the birefringence is 0.146.", "Born charges in e, as means over directions: Mg +2.35 (principal values +1.99, +2.47 and +2.60), Te +4.03 (principal values +2.53, +3.64 and +5.92), O1 −2.63 (principal values −4.47, −2.31 and −1.10), O2 −1.76 (principal values −2.66, −1.61 and −1.02), O3 −2.13 (principal values −3.92, −1.35 and −1.12).", "Static permittivity, with the ions free and the cell held: 20.6 along a, 8.53 along b and 15.2 along c, with a mean of 14.8. Of the 10.6 that the ions add to the mean, 2.23 comes from the vibration at 62 cm⁻¹ (kinetic energy 86% Te and 13% O), 1.65 from that at 161 cm⁻¹ (58% O and 41% Te) and 1.49 from that at 95 cm⁻¹ (69% Te and 23% O). The polar vibrations' mean frequency, weighted by what each adds and taken over inverse squares, is 111 cm⁻¹.", "Optical vibrations at Γ, without the longitudinal shift, run from 40 to 824 cm⁻¹, and number 93. The lowest one's kinetic energy is 78% Te and 20% O, and the highest one's 92% O. With the field that a long polar wave brings, the polar vibrations reach 812 cm⁻¹ at most, so the highest frequency is still the 824 of one that isn't polar."]}, "run_times": {"this_calculation": ["Our DFT code, r²SCAN+rVV10 finite-difference Γ-point phonons with their ground state (32 atoms, 36 k-points): 3.0 min on 16 vCPUs (AMD EPYC).", "Our DFT code, r²SCAN DFPT permittivity and Born charges with their ground state (32 atoms, 36 k-points, further k-points of its own for the field's response): 29 s on 16 vCPUs (AMD EPYC).", "Together these used 56 vCPU-minutes."]}}